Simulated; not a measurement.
{"formula": "La2H2I3Cl", "space_group": "P3m1", "property": "spin–orbit splittings at the band edges", "method": {"name": "r²SCAN with spin–orbit coupling", "program": "dft", "known_error": "In our tests on 11 semiconductors with no atom heavier than tellurium, r²SCAN's split-off energies were typically 5% under the measured ones (in Carrier and Wei, arXiv:cond-mat/0403409), while its gaps are usually too narrow, and its spin splittings have had only one test against measurement (Sakano et al., arXiv:1205.3005)."}, "notes": ["The bands, and so the gap, were made self-consistent with spin–orbit coupling, with no atom moved.", "Coordinates of k are in the reciprocal axes of the conventional cell.", "The remaining notes are on the crystal's structure and ground state.", "The gap of a halide in r²SCAN+rVV10 is typically 25 to 35% too narrow, by our tests.", "With spin–orbit coupling a gap in r²SCAN+rVV10 is usually too narrow, so it needn't be nearer the real one than the gap without."], "values": {"r²SCAN_gap_without_the_coupling_eV": 3.47, "r²SCAN_gap_with_the_coupling_eV": 3.31, "valence_top_at": "near k = (0.04, 0.04, 0.5)", "conduction_bottom_at": "A", "valence_spin_splitting_meV": 10, "conduction_spin_splitting_meV": 0, "conduction_spin_splitting_coefficient_α_eV_Å": "under 0.05"}, "structure": {"cell": {"a": 4.174, "c": 14.85}, "sites": [["La", "1a", 0, 0, 0], ["La", "1a", 0, 0, 0.4721], ["H", "1b", "1/3", "2/3", 0.4754], ["H", "1c", "2/3", "1/3", 1], ["I", "1b", "1/3", "2/3", 0.1479], ["I", "1b", "1/3", "2/3", 0.8521], ["I", "1c", "2/3", "1/3", 0.6212], ["Cl", "1c", "2/3", "1/3", 0.3584]], "relaxed_in": "r²SCAN+rVV10", "starting_structure": "a calculated one from the Open Quantum Materials Database"}, "ground_state": {"method": "r²SCAN+rVV10", "program": "dft", "energy_above_hull_meV_per_atom": 3, "magnetic_order": "none"}, "notes_on_the_results": {"notes": ["Without the coupling, neither edge is a threefold level that lies clear of the other bands, so no split-off energy is given.", "Spins at the valence edge: the band's two branches lie 10 meV apart. The edge lies 0.125 Å⁻¹ from A, where time reversal makes them meet, and 34 meV higher than the band there. That is more than the splitting, so the edge has been moved by something else, and no linear coefficient describes it.", "Spins at the conduction edge: the band's two branches lie within 1 meV of each other. Near A they have no splitting that is linear in k, or one with a coefficient under 0.05 eV Å."]}, "run_times": {"this_property": ["r²SCAN single point, 2 runs (8 atoms): 15 s (72 k-points) and 25 s (225 k-points) on 4 vCPUs (Intel Xeon).", "r²SCAN single point with band energies, 3 runs (8 atoms, 72 k-points): from 24 s (bands at 33 k-points) to 31 s (bands at 60 k-points) on 4 vCPUs (Intel Xeon), summing to 85 s.", "r²SCAN+SOC single point with band energies (8 atoms, 72 k-points, with a search for the band edges over many further k-points): 37 s on 16 vCPUs (Intel Xeon).", "Together these used 18 vCPU-minutes."]}}